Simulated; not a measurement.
{"formula": "Sr3Ni4Sn4", "space_group": "Immm", "property": "optical response and colour of a metal", "method": {"name": "r²SCAN", "program": "dft", "known_error": "In our tests on 21 metals, its reflectance near 633 nm missed the measured one by 4 percentage points in the median, but by 19 to 28 in copper, TiN and AuAl₂, and in an earlier test by 38 in VN."}, "notes": ["The spectrum is that of independent particles, without local fields or spin–orbit coupling. The free electrons' damping isn't calculated, but taken as 0.1 eV. The transitions between bands are smeared by 0.1 eV, and their lifetimes, which would smooth peaks and dips, are left out.", "A reflectance is a flat surface's at normal incidence, and the colour is that of its mirror reflection in daylight. They and ε are means over polarisations. The film is free-standing and has that mean ε, and the sunlight is AM1.5G. The sphere is far smaller than the wavelength, and a value for a range is a mean over photon energy.", "The lowest plasmon is taken as the first energy at which ε₁ rises through zero with an ε₂ under 2, or under 5 if that zero is sharp. The strongest peak of energy loss can lie far higher. Over 8 eV ε₁ often grazes zero, so the plasmon can be many eV wide, and another zero could have counted. Its energy hasn't been tested against measurement."], "caution": "The crystal's structure or ground state is in some doubt; see the notes after the results.", "values": {"unscreened_plasma_energy_of_free_electrons_eV": 3.45, "least_unscreened_plasma_energy_over_polarisations_eV": 2.18, "polarisation_of_plasmon_and_onset": "along a", "lowest_plasmon_eV": 12.1, "interband_onset_eV": null, "reflectance_percent": {"450 nm": 41, "550 nm": 51, "633 nm": 51, "650 nm": 53}, "permittivity_at_633_nm": {"ε1": -2.2, "ε2": 11}, "interband_ε2": {"0.5 eV": 63, "0.75 eV": 31, "1 eV": 29, "1.25 eV": 19, "1.5 eV": 14, "2 eV": 11, "3 eV": 6.0, "5 eV": 5.1}, "plasmonic_quality_−ε1/ε2_at_633_nm": 0.21, "colour_CIELAB": {"L*": 76, "a*": -2, "b*": 10, "C*": 10}, "sunlight_absorbed_by_an_opaque_piece_percent": 44, "daylight_through_a_10_nm_film_percent": 40, "width_of_hyperbolic_range_eV": 0.0, "absorption_of_a_small_sphere_in_water_um2_per_um3": {"400 to 700 nm": 30, "700 to 1350 nm": 7.4}, "mean_interband_ε2_from_800_to_2500_nm": 28}, "structure": {"cell": {"a": 4.443, "b": 4.595, "c": 25.491}, "sites": [["Sr", "2a", 0, 0, 0], ["Sr", "4j", 0.5, 0, 0.1521], ["Ni", "4i", 0, 0, 0.2474], ["Ni", "4j", 0.5, 0, 0.3969], ["Sn", "4i", 0, 0, 0.4435], ["Sn", "4j", 0.5, 0, 0.2967]], "relaxed_in": "r²SCAN", "starting_structure": "a guess, made by putting other elements into a known structure and scaling its cell"}, "ground_state": {"method": "r²SCAN", "program": "dft", "energy_above_hull_meV_per_atom": 92, "magnetic_order": "none"}, "notes_on_the_results": {"notes": ["The free electrons' plasma energy is 3.45 eV (4.2 along a, 3.6 along b and 2.2 along c). The plasmon is given for light polarised along a, where the crystal conducts best. That polarisation's ε₁ first rises through zero at 3.09 eV, but with an ε₂ of 6.0 that is too damped to count as a plasmon. The lowest zero that is sharp, or has little loss, is the plasmon at 12.10 eV.", "For light polarised along a, the ε₂ of the transitions between bands is already over 1 at 0.3 eV, the lowest energy that is looked at, so no onset is given. A clear window, in which it stays under 1 just above the plasmon, is looked for only where the plasmon lies under 5 eV.", "At 633 nm, by axis, ε is −3.6 + 10i along a, 3.8 + 13i along b and −6.9 + 9.0i along c. Depending on the polarisation, it reflects 51% along a, 42% along b and 61% along c, a contrast of 19 points.", "Between 0.5 and 5 eV, a small sphere of it in water absorbs with its most prominent peak at 3.04 eV, where its cross-section for each volume is 41 μm² per μm³ and ε is −0.15 + 5.4i. By 5 eV that cross-section has risen further, to 77. The sphere's plasmon needs ε₁ near −3.5 and a small ε₂.", "From 4.05 eV to 6.46 eV, ε₁ is negative for one polarisation and positive for another, and that is the widest of several such stretches. But to count as hyperbolic it has to be larger in size than ε₂ in both, and no such range is 0.05 eV wide. Within that stretch it comes nearest at 5.08 eV, where ε is 0.14 + 4.3i along a, 1.1 + 5.8i along b and −1.5 + 4.8i along c.", "The remaining notes are on the crystal's structure and ground state.", "Another structure of this formula, one from Alexandria in space group I-43m, lies 42 meV per atom below the crystal."]}, "run_times": {"this_property": ["r²SCAN single point with independent-particle optics (11 atoms, 240 k-points, 191 bands, k·p interpolation between the k-points): 5.3 min on 4 vCPUs (Intel Xeon)."]}}